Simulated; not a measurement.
{"formula": "K2AgPuCl6", "space_group": "P2_1/c", "property": "Bader charges", "method": {"name": "r²SCAN+U (U = 1 eV on Pu), with Bader's analysis of the density", "program": "our DFT code", "known_error": "In our tests on over 100 crystals, our DFT code's and VASP's mean charges of an element differed by 0.01 e in the median, and by about 0.3 e at most, in perchlorates, where our DFT code's match a calculation with all the electrons."}, "notes": ["A Bader charge is not an oxidation state: in a salt it's usually smaller, and in an alloy it also counts how the atoms share the space.", "Our own script averages the atoms' charges, and gives any maximum of the density on a bond between two like atoms of a non-metal or metalloid to those atoms.", "The values leave out spin–orbit coupling.", "The remaining notes are on the crystal's structure and ground state.", "With spin–orbit coupling a gap in r²SCAN+U is usually too narrow, so it needn't be nearer the real one than the gap without.", "r²SCAN+U can choose the wrong magnetic order, or give one to a crystal that really has none."], "caution": "The crystal's structure or ground state is in some doubt; see the notes after the results.", "structure": {"cell": {"a": 7.208, "b": 7.698, "c": 12.464, "beta": 123.75}, "sites": [["K", "4e", 0.2179, 0.0793, 0.7469], ["Ag", "2a", 0, 0, 0], ["Pu", "2d", 0.5, 0, 0.5], ["Cl", "4e", 0.1409, 0.1917, 0.4468], ["Cl", "4e", 0.2565, 0.6998, 0.4458], ["Cl", "4e", 0.3589, 0.0322, 0.2485]], "relaxed_in": "r²SCAN+U (U = 1 eV on Pu)", "starting_structure": "a calculated one from the Alexandria database"}, "values": {"mean_charges_e": {"K": 0.88, "Ag": 0.65, "Pu": 2.04, "Cl": -0.74}, "mean_basin_volumes_Å3": {"K": 21.8, "Ag": 19.9, "Pu": 20.3, "Cl": 33.7}}, "ground_state": {"method": "r²SCAN+U", "program": "our DFT code", "energy_above_hull_meV_per_atom": 30, "magnetic_order": "ferromagnetic", "kind_of_order_is_decided_in_this_method": false}, "notes_on_the_results": {"notes": ["The remaining notes are on the crystal's structure and ground state.", "The ground state's moments on plutonium are the spins alone, without the orbital moments that spin–orbit coupling brings. The real moments on plutonium, and their order, may be quite different, or they may vanish.", "The magnetic order is undecided, since the lowest states are too close to rank with confidence. The spins lie 7.2 Å or more apart and hardly couple, so they would be paramagnetic at all but the lowest temperatures."]}, "run_times": {"this_property": ["Our DFT code, r²SCAN+U single point with Bader charges (20 atoms, 72 k-points, spin-polarised): 1.7 min on 16 vCPUs (Intel Xeon)."]}}